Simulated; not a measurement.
{"material": "PdGe", "space_group": "Pnma (62)", "method": "Plane-wave PAW DFT in our DFT code, on a perfect, fully ordered crystal, which may really be disordered, or stable only at another pressure or temperature. The main method, r²SCAN, relaxed it at 0 K within its space group, and searched its primitive cell for a lower electronic or magnetic state. Its Fermi surface is in r²SCAN, PBEsol, LAK (the meta-GGA of Lebeda, Aschebrock and Kümmel), HSE06 and r²SCAN with spin–orbit coupling, all from that structure and any moments, with no further search. Spin–orbit coupling is left out unless it's named. The interpolated bands were cut into sheets at a row of energies, for a thermal mean at 295 K, and Chambers's formula was summed over the electrons' semiclassical orbits on them, without magnetic breakdown. Except in any section on phonons, the scattering isn't calculated. Every state is assumed to have either the same mean free path λ or the same relaxation time, whose size then cancels from the weak-field Hall coefficient. In LAK the sheets are the program's coarser ones, since the run with the usual ones failed. The Hall tensors for assumed scattering in LAK, at 295 K, and any bands' parts of them, come instead from further runs, in which our own code summed the weak-field limit of Chambers's formula over the sheets' triangles, with no orbits. Those sheets were cut at the usual accuracy, though in LAK without the program's optional refinement.", "definitions": "The Hall tensor R is that of E = (R B) × J, and is negative for electrons. Its mean is a third of its trace. The Hall density is 1/|eR|, from that mean, and counts the carriers only for a single round pocket. ρλ is the resistivity times an equal path, and its mean is that of the mean conductivity. The Hall mobility is the size of the mean R over the mean resistivity, so in an anisotropic metal it mixes directions. It's left out where the anisotropy is extreme, or puts it above the mobility for every choice of axes. The ballistic conductance is per area of the named plane. x lies along a, y in the plane of a and b, and z at right angles to both.", "tests": "Our tests, as shares of a Hall tensor's largest component (or of 0.5e-10 m³/C, if that is more), for assumed scattering: in the main method, finer meshes and sheets moved about 4,000 metals' tensors at 0 K by a median 0.3%, about one in 100 by over 10%, and the worst by 56%. Our own sum over the triangles stands in for the orbits where the usual sheets failed, where ρλ differs over tenfold between directions, or where the tensors at 0 and 295 K lie very far apart. In PBEsol, VASP with BoltzTraP2 repeated 131 cells of up to 8 atoms within a median 2.5% for equal paths and 5% for equal times, though a tenth were over about 20% off, and the worst 73%. The finer settings moved the mean transverse magnetoresistance at 100 T nm by a median 0.3% of itself and up to 20%, where it's over 0.001%. HSE06's k-mesh is twice as coarse as the others', and neither it nor the phonons' meshes were tested.", "lab_check": "Our Hall coefficients missed their lab check, which was fixed beforehand for equal paths. In 15 nonmagnetic compounds at room temperature, two of them silicides and none an aluminide, the main method's differed from the measured ones by a median 59%, with one sign wrong, and 5 of 14 elements' signs were wrong too. For equal times the compounds' differed by 57%, with no sign wrong. With the phonons' own scattering they differed by 39%, with no sign wrong, in the 14 that gave a value. Most of the measurements are of films or were read off figures, and three doubtful ones were left out. Other studies of three of our worst misses, which we looked for only afterwards, differ from those used by up to tenfold and lie nearer to ours, so these figures may overstate our errors up to twofold.", "series": ["Crystals in Pnma with 4 Ge and 4 X in the primitive cell: Hall coefficients", "Crystals in Pnma with 4 Pd and 4 X in the primitive cell: Hall coefficients"], "doubts": ["Some of these results are doubtful; see the notes after them."], "with_the_phonons'_scattering": {"method": "The linearised Boltzmann equation was solved at 295 K, at each functional's own 0 K lattice and without spin–orbit coupling, with harmonic phonons and their couplings from density-functional perturbation theory. It leaves out thermal expansion, anharmonicity, defects and all other scattering. The mean free path is ρλ over the resistivity, averaged over three axes.", "by_method": {"r²SCAN": {"Hall_coefficient_1e-10_m3_C": {"field along a": -0.83, "field along b": -2.7, "field along c": -0.141, "mean": -1.22}, "resistivity_uohm_cm": {"along a": 13.4, "along b": 14.1, "along c": 16.7, "mean": 14.6}, "mean_free_path_nm": 10.5, "Hall_mobility_cm2_V_s": 8.4, "cell_lengths_A": [5.768, 3.562, 6.28]}}, "the_resistivity's_lab_check": "This method missed its lab check. At room temperature the main method differed from the measured phonon-limited resistivities of 10 compounds by a factor of 1.6 on average (7 too low). Studies of one compound can differ by 70%. It differed from 16 less certain values, most of which include defects' resistance, by a factor of 1.9 on average (15 too low)."}, "Hall_coefficient_at_295_K_for_assumed_scattering_1e-10_m3_C": {"r²SCAN": {"equal_mean_free_paths": {"field along a": -0.48, "field along b": -3.05, "field along c": -0.079, "mean": -1.2}, "equal_relaxation_times": {"field along a": -0.3, "field along b": -2.6, "field along c": 0.507, "mean": -0.797}}, "PBEsol": {"equal_mean_free_paths": {"field along a": -0.657, "field along b": -2.8, "field along c": -0.115, "mean": -1.19}, "equal_relaxation_times": {"field along a": -0.417, "field along b": -2.38, "field along c": 0.524, "mean": -0.756}}, "LAK": {"equal_mean_free_paths": {"field along a": -0.2, "field along b": -3.39, "field along c": -0.033, "mean": -1.21}, "equal_relaxation_times": {"field along a": -0.113, "field along b": -2.85, "field along c": 0.495, "mean": -0.824}}, "HSE06": {"equal_mean_free_paths": {"field along a": -0.552, "field along b": -3.14, "field along c": -0.117, "mean": -1.27}, "equal_relaxation_times": {"field along a": -0.49, "field along b": -2.65, "field along c": 0.336, "mean": -0.936}}, "r²SCAN with spin–orbit coupling": {"equal_mean_free_paths": {"field along a": -0.409, "field along b": -3.1, "field along c": -0.033, "mean": -1.18}, "equal_relaxation_times": {"field along a": -0.165, "field along b": -2.64, "field along c": 0.618, "mean": -0.729}}}, "its_mean_for_equal_paths": {"sign": "All 5 methods with a value have it negative, though they share that assumption.", "range_across_methods_1e-10_m3_C": 0.09, "as_percent_of_their_mean_size": 7.4}, "from_that_mean": {"r²SCAN": {"sign": "as of electrons", "Hall_density_1e22_per_cm3": 5.19, "Hall_density_per_atom": 0.837, "Hall_mobility_for_each_nm_of_path_cm2_V_s": 0.79}, "PBEsol": {"sign": "as of electrons", "Hall_density_1e22_per_cm3": 5.24, "Hall_density_per_atom": 0.845, "Hall_mobility_for_each_nm_of_path_cm2_V_s": 0.778}, "LAK": {"sign": "as of electrons", "Hall_density_1e22_per_cm3": 5.17, "Hall_density_per_atom": 0.834, "Hall_mobility_for_each_nm_of_path_cm2_V_s": 0.804}, "HSE06": {"sign": "as of electrons", "Hall_density_1e22_per_cm3": 4.92, "Hall_density_per_atom": 0.793, "Hall_mobility_for_each_nm_of_path_cm2_V_s": 0.846}, "r²SCAN with spin–orbit coupling": {"sign": "as of electrons", "Hall_density_1e22_per_cm3": 5.29, "Hall_density_per_atom": 0.854, "Hall_mobility_for_each_nm_of_path_cm2_V_s": 0.769}}, "by_band_in_r²SCAN_for_equal_paths": {"about": "The bands near the Fermi level, upwards in energy, but for those with next to no part. Two that a screw axis sticks together on a face of the zone count as one.", "bands": [{"percent_of_the_conductivity": 49.1, "part_of_the_mean_Hall_coefficient_1e-10_m3_C": 1.89}, {"percent_of_the_conductivity": 50.9, "part_of_the_mean_Hall_coefficient_1e-10_m3_C": -3.09}]}, "magnetoresistance": {"about": "The rise of the resistivity in a field, in % and to no finer than 0.001, for equal paths. It depends only on the field times the path. A mean is over fields and currents along x, y and z. These values have no lab check.", "transverse_mean": {"r²SCAN": {"100 T nm": 1.3, "1000 T nm": 32.0}, "PBEsol": {"100 T nm": 1.3, "1000 T nm": 32.0}, "LAK": {"100 T nm": 1.3, "1000 T nm": 32.0}, "HSE06": {"100 T nm": 1.3, "1000 T nm": 31.0}, "r²SCAN with spin–orbit coupling": {"100 T nm": 1.5, "1000 T nm": 36.0}}, "longitudinal_mean": {"r²SCAN": {"100 T nm": 0.58, "1000 T nm": 11.0}, "PBEsol": {"100 T nm": 0.61, "1000 T nm": 11.0}, "LAK": {"100 T nm": 0.53, "1000 T nm": 11.0}, "HSE06": {"100 T nm": 0.52, "1000 T nm": 11.0}, "r²SCAN with spin–orbit coupling": {"100 T nm": 0.51, "1000 T nm": 9.6}}, "in_r²SCAN_at_100_T_nm": {"field along x": {"current along x": 0.47, "current along y": 0.79, "current along z": 1.9}, "field along y": {"current along x": 0.54, "current along y": 0.62, "current along z": 1.1}, "field along z": {"current along x": 1.5, "current along y": 2.2, "current along z": 0.65}}}, "Fermi_surface": {"r²SCAN": {"rho_lambda_1e-16_ohm_m2": {"along a": 13.1, "along b": 14.4, "along c": 19.3, "mean": 15.2}, "mean_speed_1e5_m_s": 8.24, "ballistic_conductance_1e15_S_m2": {"(001)": 0.402, "(100)": 0.524, "(010)": 0.489, "(110)": 0.522, "(101)": 0.506, "(011)": 0.481, "(111)": 0.516}}, "PBEsol": {"rho_lambda_1e-16_ohm_m2": {"along a": 13.5, "along b": 14.2, "along c": 19.5, "mean": 15.3}, "mean_speed_1e5_m_s": 7.71, "ballistic_conductance_1e15_S_m2": {"(001)": 0.401, "(100)": 0.514, "(010)": 0.493, "(110)": 0.522, "(101)": 0.498, "(011)": 0.484, "(111)": 0.515}}, "LAK": {"rho_lambda_1e-16_ohm_m2": {"along a": 12.7, "along b": 14.7, "along c": 18.9, "mean": 15.0}, "mean_speed_1e5_m_s": 8.45, "ballistic_conductance_1e15_S_m2": {"(001)": 0.407, "(100)": 0.539, "(010)": 0.487, "(110)": 0.523, "(101)": 0.519, "(011)": 0.481, "(111)": 0.52}}, "HSE06": {"rho_lambda_1e-16_ohm_m2": {"along a": 12.9, "along b": 14.1, "along c": 19.4, "mean": 15.0}, "mean_speed_1e5_m_s": 9.71, "ballistic_conductance_1e15_S_m2": {"(001)": 0.402, "(100)": 0.532, "(010)": 0.499, "(110)": 0.533, "(101)": 0.513, "(011)": 0.49, "(111)": 0.526}}, "r²SCAN with spin–orbit coupling": {"rho_lambda_1e-16_ohm_m2": {"along a": 13.2, "along b": 14.8, "along c": 19.3, "mean": 15.3}, "mean_speed_1e5_m_s": 8.14, "ballistic_conductance_1e15_S_m2": {"(001)": 0.4, "(100)": 0.521, "(010)": 0.478, "(110)": 0.515, "(101)": 0.504, "(011)": 0.475, "(111)": 0.511}}}, "at_0_K": {"Hall_coefficient_1e-10_m3_C": {"r²SCAN": {"equal_mean_free_paths": {"field along a": -0.488, "field along b": -3.06, "field along c": -0.076, "mean": -1.21}, "equal_relaxation_times": {"field along a": -0.306, "field along b": -2.61, "field along c": 0.51, "mean": -0.802}}}, "largest_change_of_a_component_with_finer_meshes_and_sheets_in_r²SCAN": {"equal_mean_free_paths": {"1e-10_m3_C": 0.005, "percent_of_the_largest_component": 0.1}, "equal_relaxation_times": {"1e-10_m3_C": 0.006, "percent_of_the_largest_component": 0.2}}}, "copper_calculated_likewise": {"Hall_coefficient_at_295_K_1e-10_m3_C": {"with_the_phonons'_scattering": {"r²SCAN": -0.399, "PBEsol": -0.389, "RPBE": -0.477}, "equal_mean_free_paths": {"r²SCAN": -0.357, "PBEsol": -0.358, "LAK": -0.35, "HSE06": -0.375}, "equal_relaxation_times": {"r²SCAN": -0.452, "PBEsol": -0.453, "LAK": -0.444, "HSE06": -0.472}}, "transverse_magnetoresistance_at_100_T_nm_percent": {"r²SCAN": 0.027, "PBEsol": 0.027, "LAK": 0.027, "HSE06": 0.028}}, "structure_in_r²SCAN": {"conventional_cell": {"lengths_A": [5.7684, 3.5624, 6.2802], "angles_deg": [90.0, 90.0, 90.0]}, "primitive_vectors_A": [[5.7684, 0.0, 0.0], [0.0, 3.5624, 0.0], [0.0, 0.0, 6.2802]], "fractional_sites": [["Pd", 0.0033, 0.25, 0.1912], ["Pd", 0.4967, 0.75, 0.6912], ["Pd", 0.9967, 0.75, 0.8088], ["Pd", 0.5033, 0.25, 0.3088], ["Ge", 0.1854, 0.25, 0.5779], ["Ge", 0.3146, 0.75, 0.0779], ["Ge", 0.8146, 0.75, 0.4221], ["Ge", 0.6854, 0.25, 0.9221]]}, "notes_on_the_results": {"doubts": ["For a field along at least one axis, the Hall coefficient's sign depends on the scattering.", "In r²SCAN its bands' parts of the mean Hall coefficient for equal paths nearly cancel, so unequal scattering could change even its sign."]}, "run_times": ["r²SCAN relaxation of the crystal, with a search for lower electronic states, in our DFT code (8 atoms): 240 s on 32 vCPUs (Intel Xeon).", "r²SCAN Fermi sheets at 295 K, with their orbits in a magnetic field, in our DFT code (8 atoms): 563 s on 16 vCPUs (Intel Xeon).", "r²SCAN Fermi sheets at 0 K, with their orbits in a magnetic field, in our DFT code, 2 runs (8 atoms): 52 to 173 s each on 16 vCPUs (AMD EPYC 9755, Intel Xeon).", "PBEsol Fermi sheets at 295 K, with their orbits in a magnetic field, in our DFT code (8 atoms): 429 s on 16 vCPUs (Intel Xeon).", "LAK Fermi sheets at 295 K, with their orbits in a magnetic field, in our DFT code, in which at least one calculation stopped for want of memory: 111 s on 16 vCPUs (Intel Xeon).", "LAK Fermi sheets at 295 K, with their orbits in a magnetic field, in our DFT code (8 atoms): 54 s on 16 vCPUs (AMD EPYC 9755).", "HSE06 Fermi sheets at 295 K, with their orbits in a magnetic field, in our DFT code (8 atoms): 233 s on 16 vCPUs (AMD EPYC).", "r²SCAN with spin–orbit coupling Fermi sheets at 295 K, with their orbits in a magnetic field, in our DFT code (8 atoms): 479 s on 16 vCPUs (Intel Xeon).", "r²SCAN phonons and their Hall coefficient, in our DFT code (8 atoms): 5,531 s on 32 vCPUs (Intel Xeon).", "LAK Fermi sheets at 295 K, for the sum over their triangles, in our DFT code (8 atoms): 47 s on 16 vCPUs (Intel Xeon)."]}